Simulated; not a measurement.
{"formula": "CuGaTe2", "space_group": "I-42d", "property": "point defect", "of": {"defect": "Si on Ga's site"}, "method": {"name": "r²SCAN+rVV10 supercell at one k-point, searched from several starting structures in PBEsol, corrected for its size, and set against HSE06's band edges", "program": "VASP 6.6.1, with our DFT code for the band edges and the permittivity, and pydefect 0.10.1 for the correction", "known_error": "Twenty donors' levels were 0.15 eV from measured ones on average, but the seven deeper than 0.1 eV were 0.4 off and the worst 1.4; formation energies were 0.5 eV off for Schottky and Frenkel pairs, nearly all in halides, and a like calculation of neutral oxygen vacancies was 0.8 eV off."}, "notes": ["Charges from +1 to −3 were calculated, in a supercell of 48 atoms whose images lie 11.2 Å apart. There, at one mean-value k-point, away from Γ, VASP relaxed 19 defect structures with PBEsol, and then, with r²SCAN+rVV10, the best at each charge that the defect held. A relaxation stops, often at its first step in the second functional, once it is predicted to gain under 4 meV more in the first or 8 meV in the second, and that gain is counted. One that runs out of steps may have up to 50 meV left. The size correction (after Kumagai and Oba) uses a static permittivity of 13.0 to 13.7 by axis.", "The remaining notes are on the crystal's structure and ground state.", "r²SCAN+rVV10 puts Cu's and Ag's filled d levels too high, so such a compound's gap is typically 0.6 to 1.1 eV too narrow, and can close.", "With spin–orbit coupling a gap in r²SCAN+rVV10 is usually too narrow, so it needn't be nearer the real one than the gap without."], "caution": "Some of these results are doubtful; see the notes after them.", "structure": {"cell": {"a": 5.998, "c": 11.964}, "sites": [["Cu", "4a", 0, 0, 0], ["Ga", "4b", 0, 0, 0.5], ["Te", "8d", 0.2383, 0.25, 0.125]], "relaxed_in": "r²SCAN+rVV10", "starting_structure": "a calculated one from the Materials Project"}, "values": {"host_band_gap_eV": 1.39, "stable_charges": [1, -1], "further_charges_may_be_stable": true, "transition_levels": [{"charges": "+1/-1", "above_valence_band_eV": 1.04, "below_conduction_band_eV": 0.36}], "formation_energy_with_fermi_level_at_valence_band_top_eV": {"+1": 0.12, "0": 1.2, "-1": 2.2, "-2": 4.28, "-3": 5.9}, "formation_energy_with_fermi_level_in_mid_gap_eV": 0.82, "growth_for_these_energies": {"favours_the_defect": "most", "chemical_potentials_from_elements_at_0_K_eV": {"Si": -0.02, "Ga": -0.88}, "in_equilibrium_with": ["solid Cu₄Si from our own calculations", "solid Si₂Te₃ from our own calculations", "solid Cu₃SiTe₄ from Alexandria"]}, "capture_of_a_carrier": {"charge_before": -1, "captures": "hole", "zero_phonon_line_eV": 1.0, "relaxation_energy_eV": 0.54, "mean_phonon_energy_meV": null, "huang_rhys_factor": null, "classical_barrier_to_nonradiative_capture_eV": null, "emission_peak_if_radiative_eV": 0.46, "emission_width_at_300_K_eV": 0.4}}, "ground_state": {"method": "r²SCAN+rVV10", "program": "our DFT code", "energy_above_hull_meV_per_atom": 0, "magnetic_order": "none"}, "notes_on_the_results": {"notes": ["Aligned by the mean electrostatic potential, HSE06's valence-band top lies 0.40 eV below r²SCAN+rVV10's, and its conduction-band bottom 0.21 eV above r²SCAN+rVV10's, whose gap is 0.78 eV with the supercell's settings. These values leave out spin–orbit coupling, which narrows the ground state's gap by 0.19 eV. Unless it is said below, a deep level stays put while those edges move, so its depth changes by that edge's shift.", "The level (+1/−1) takes more than one electron at once, but there the charge 0 lies 0.04 eV higher, so near that a negative U isn't shown.", "At a charge of +1, it has 4 Te at 2.58 Å, where Ga had 4 Te at 2.64 Å. At a charge of −1, it has 2 Cu at 2.64 Å, 3 Te at 2.69 to 2.77 Å and 1 Ga at 3.12 Å, where Ga had 4 Te at 2.64 Å (of which 1 Te is now 4.36 Å away), and lies 2.0 Å off the site.", "At a charge of −1 the defect can capture a hole from the valence-band top, which frees 1.00 eV. The atoms then rearrange, by 12.4 amu^½ Å in mass-weighted distance, and give 0.54 eV to phonons, so the emission peaks at 0.46 eV. An atom moves by 1.5 Å or more, so that distance is too long if a like site lies nearer. By the forces that set off that motion, the phonons' mean energy is 5 meV, and so the Huang–Rhys factor is 103. That makes the band 0.13 eV wide at half its height in the cold, and 0.40 eV at 300 K. The two states' parabolas cross 0.10 eV up, which is the classical barrier to capture without light. Any error in HSE06's gap passes into these energies. This capture is at the level (0/−1), 1.00 eV above the valence-band top and 0.39 eV below the conduction-band bottom. That isn't among the levels above, since the state at a charge of 0 misses being stable by 0.04 eV where it comes nearest. In that state, with one unpaired electron and 72% of the atoms' spin on one Si and four Te, it has 4 Te at 2.67 Å, where Ga had 4 Te at 2.64 Å. One pair of parabolas doesn't describe so long a move, so the phonons' energy, the Huang–Rhys factor and the barrier can't be trusted. In our tests in GaN, this method's emission peaks were 0.15 to 0.9 eV too low.", "These further numbers aren't settled. At a charge of 0 the search for a trapped electron found one that is bound by 0.28 eV, but only 19% of it lies on its leading atom. The distortion that traps the electron costs 0.22 eV, so that its light would peak at 0.89 eV.", "At a charge of −2, where it isn't stable, the last carriers may be the band's own, which only so small a cell holds near the defect. At a charge of −1 it has moved so far that it is really an interstitial beside a vacancy. Only the nearest neighbours are listed, so longer bonds may be left out.", "The remaining notes are on the crystal's structure and ground state.", "Learned potentials relaxed some other structures of this formula and put them higher, and DFT didn't calculate them, so one may still be lower."]}, "run_times": {"this_property": ["Our DFT code, r²SCAN single point, 2 runs (8 atoms): 7 s (75 k-points) and 12 s (200 k-points) on 4 vCPUs (AMD EPYC).", "Our DFT code, r²SCAN single point with band energies, 3 runs (8 atoms): from 9 s (147 k-points, bands at 3 k-points) to 21 s (147 k-points, bands at 70 k-points) on 4 vCPUs (AMD EPYC), summing to 39 s.", "Our DFT code, HSE06 single point with band energies (8 atoms, 75 k-points, bands at 2 k-points): 49 s on 16 vCPUs (AMD EPYC).", "Our DFT code, r²SCAN DFPT Γ-point phonons, permittivity and Born charges with their ground state (8 atoms, 147 k-points, further k-points of its own for the field's response): 54 s on 16 vCPUs (AMD EPYC).", "pydefect, finite-size charge corrections, 24 runs: 1 to 3 s each on 4 vCPUs, summing to 53 s.", "Its runs, timed or not, include those on the perfect crystal, and any on an element, but not those behind its hull of competing phases."]}}